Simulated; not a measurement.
{"formula": "La3Ni4P4O2", "space_group": "I4/mmm", "property": "electric field gradients and quadrupole couplings", "method": {"name": "r²SCAN", "program": "our DFT code", "known_error": "In our tests on 74 crystals, 83 quadrupole couplings of various elements lay typically 10% from the measured ones, and within 25% four times in five, though small ones can be far off."}, "notes": ["The gradients are for atoms at rest. Vzz is the tensor's principal value of largest size. A coupling is the size of eQVzz/h, for the isotope's tabulated quadrupole moment Q (Stone, IAEA, INDC(NDS)-0833, 2021). A site's number counts its element's sites in the structure's order.", "The gradient at Ni is less sure than the known error says. In our repeats of gradients over 0.3 × 10²¹ V/m² that passed our other checks, our DFT code's and VASP's sizes differed by over a quarter at 17 of 48 sites of Ni and 12 of 44 of Ir, against 4% of all others."], "structure": {"cell": {"a": 3.963, "c": 27.062}, "sites": [["La", "2a", 0, 0, 0], ["La", "4e", 0, 0, 0.297], ["Ni", "8g", 0, 0.5, 0.0951], ["P", "4e", 0, 0, 0.1338], ["P", "4e", 0, 0, 0.4451], ["O", "4d", 0, 0.5, 0.25]], "relaxed_in": "r²SCAN", "starting_structure": "a calculated one from the Open Quantum Materials Database"}, "values": {"sites": {"La1": {"Vzz_1e21_V_per_m2": 2.13, "asymmetry": 0.0, "Vzz_axis": "along c", "isotope": "139La", "quadrupole_coupling_size_MHz": 10.6, "highest_NQR_line_MHz": 2.27}, "La2": {"Vzz_1e21_V_per_m2": 2.2, "asymmetry": 0.0, "Vzz_axis": "along c", "isotope": "139La", "quadrupole_coupling_size_MHz": 10.9, "highest_NQR_line_MHz": 2.34}, "Ni": {"Vzz_1e21_V_per_m2": -1.19, "asymmetry": 0.61, "isotope": "61Ni", "quadrupole_coupling_size_MHz": 4.67, "highest_NQR_line_MHz": 2.48}, "P1": {"Vzz_1e21_V_per_m2": -0.58, "asymmetry": 0.0}, "P2": {"Vzz_1e21_V_per_m2": 4.36, "asymmetry": 0.0}, "O": {"Vzz_1e21_V_per_m2": 1.37, "asymmetry": 0.0, "isotope": "17O", "quadrupole_coupling_size_MHz": 0.847, "highest_NQR_line_MHz": 0.254}}}, "ground_state": {"method": "r²SCAN", "program": "our DFT code", "energy_above_hull_meV_per_atom": 11, "magnetic_order": "none"}, "notes_on_the_results": {"notes": ["At Ni, P1, P2 and O, a coarser mesh of k-points may change the gradient by up to a quarter, or by 0.04 × 10²¹ V/m² where it is small."]}, "run_times": {"this_property": ["Our DFT code, r²SCAN single point with electric field gradients (13 atoms, 1,024 k-points): 17 s on 16 vCPUs (AMD EPYC).", "Our DFT code, r²SCAN single point with electric field gradients (13 atoms, 484 k-points): 25 s on 4 vCPUs (AMD EPYC).", "Together these used 6.2 vCPU-minutes."]}}